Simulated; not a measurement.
{"step": "C2H5* → CH3CH* + H*", "face": "MnP-type RhSi(011)", "about": "Part of a network of reactions for the thermal atomic layer deposition of RhSi on itself. The slab was cut from the crystal at rev-vdW-DF2's lattice (a = 5.570, b = 3.107, c = 6.393 Å), and is 7.0 Å thick, with its lowest 50% of atoms held and Si outermost. In rev-vdW-DF2 it had the lowest surface energy of 38 endings of 9 low-index faces that aren't polar, each in its smallest cell, at chemical potentials midway between those of the film's equilibria with its two neighbouring solids. In rev-vdW-DF2's tests of this slab with Cl, CO and an adatom, a finer k-mesh than the energies' moved an energy of adsorption by up to 0.02 eV (1.2%), and more held layers by 0.05 eV (3.8%), where the percentages are of those energies' mean size. The film is taken to be this form of the crystal, though it may grow in another, or be amorphous.", "method": "Plane-wave PAW DFT in our DFT code. rev-vdW-DF2 made the structures and vibrations, from starts that learned potentials proposed, and r²SCAN+rVV10, optB88-vdW and RPBE are single points on those structures. optB88-vdW is close kin to rev-vdW-DF2, so their agreement shows little, and RPBE has no dispersion, so it binds large fragments too weakly. A star marks what is adsorbed. Each fragment is alone in its cell on a clean face, where a film that grows is crowded and rough. Energies are electronic, with no zero-point energy unless they say so. The slab is Rh48Si48, with its lowest 48 atoms held, in a cell of 1.58 nm² by 25 Å, with a dipole correction. Its k-mesh is 2×2 shifted for structures and 2×2 shifted for energies, which are extrapolated from a Gaussian smearing of 0.2 eV. Each energy had a search for lower electronic states. rev-vdW-DF2's also tested for a magnet, and the other methods have spin only where it found one. Wavenumbers are with the slab held still, so by the reduced mass the stretch of a bond to one of its atoms is too low, by up to about half where that atom is much the lighter. Reactants and products are each at their lowest found, and apart, from runs that aren't among those timed here. Atoms count as bonded within 1.22 times the sum of their covalent radii plus 0.1 Å, and hollows of different stacking aren't told apart.", "search": "The learned potential PET-MAD began 18 scans and 40 guesses with the bonds half made, and refined the lowest, which it also tried at 24 other places. Another learned potential climbed from 32 copies of the lowest tops. DFT tried 4 of the lowest paths, and a lower one may exist. Moves between sites and conformers are taken to be faster than the step. One calculator jumped between all these structures, which is the likely cause of any warning on its trajectory's energy.", "known_errors": ["Against 15 barriers of small molecules on Ru, Rh, Ir and NiAl, derived from measurements (three are those of functionals that match molecular beams, one of them RPBE), the mean absolute error was 0.41 eV (46% of the mean size) in rev-vdW-DF2, 0.50 (55%) in r²SCAN+rVV10, 0.35 (39%) in optB88-vdW and 0.16 (18%) in RPBE. On average rev-vdW-DF2 put the 7 from the gas 0.56 eV (77%) too low, the 5 splittings on the surface 0.29 eV (31%) too low and the 3 recombinations 0.28 eV (22%) too high. In rev-vdW-DF2, 29 differences between them of over 0.2 eV (0.87 on average) were 58% off, and 86% had the right sign. So rev-vdW-DF2 missed our pass mark (0.2 eV and 25%, with differences under 50% off and 85% right in sign). RPBE met it. Trends between faces are barely tested. No measured case had a halogen, a precursor or a large ligand, or was on Mo or a silicide.", "A random 162 steps were searched again on PET-MAD alone, about three times as hard and from another seed. In rev-vdW-DF2 its top was over 0.1 eV lower (about 14% of a typical barrier) in 24, and that much higher in 11. Only 10 of the lower ones were converged saddles that lead to the products, and those were at most 0.5 eV lower.", "As a test of the program alone, VASP made r²SCAN+rVV10 single points on the same structures for 1099 steps of smaller fragments without spin. Its barriers differed from our DFT code's by a mean 0.004 eV (0.6% of their mean size), and by at most 0.03."], "outcome": "The top is a saddle that was converged on DFT's forces, with a negative curvature along its mode. DFT relaxations from its two sides gave the structures before and after it. Those could stop at 0.05 eV/Å, so either may be a shelf and no true minimum.", "top_above_the_reactants_eV": {"rev-vdW-DF2": 1.17, "r²SCAN+rVV10": 1.25, "optB88-vdW": 1.26, "RPBE": 1.36, "range": "0.19 eV, 15% of their mean size (0.09 eV without RPBE)"}, "reaction_energy_eV": {"rev-vdW-DF2": 0.71, "r²SCAN+rVV10": 0.73, "optB88-vdW": 0.73, "RPBE": 0.85, "range": "0.14 eV, 19% of their mean size (0.02 eV without RPBE)", "signs": "agree"}, "rates": {"about": "By transition-state theory, at kT/h over the highest in free energy of the top and the two sides, with no tunnelling, diffusion or count of equivalent paths. Where two fragments meet, a constant is per site, and is to be multiplied by both coverages. The adsorbate's atoms vibrate harmonically on a rigid slab, with imaginary modes and those under 50 cm⁻¹ raised to that, which understates the entropy of what is loosely bound.", "°C": [200, 300, 400], "forward": {"rev-vdW-DF2_zero_point_change_to_the_top_eV": -0.15, "rev-vdW-DF2_prefactor_over_the_top_at_300_°C_per_s": "1.7e+12", "log10_rate_constant_per_s": {"rev-vdW-DF2": [1.4, 3.3, 4.7], "r²SCAN+rVV10": [0.6, 2.6, 4.1], "optB88-vdW": [0.4, 2.5, 4.0], "RPBE": [-0.7, 1.6, 3.2], "range": [2.1, 1.7, 1.5], "range_without_RPBE": [1.0, 0.8, 0.7]}}, "backward": {"rev-vdW-DF2_zero_point_change_to_the_top_eV": -0.05, "rev-vdW-DF2_prefactor_over_the_top_at_300_°C_per_s": "1.0e+13", "log10_rate_constant_per_s": {"rev-vdW-DF2": [8.6, 9.4, 10.0], "r²SCAN+rVV10": [8.0, 8.9, 9.5], "optB88-vdW": [7.9, 8.8, 9.5], "RPBE": [8.0, 8.9, 9.5], "range": [0.7, 0.6, 0.5], "range_without_RPBE": [0.7, 0.6, 0.5]}}}, "in_rev-vdW-DF2": {"apart": {"C2H5*": "C to 1 Si", "CH3CH*": "C to 1 Rh and 1 Si", "H*": "H to 1 Si"}, "along_the_path": {"before": {"eV_against_the_top_on_the_structures_mesh": -1.15, "parting_C1–H2_Å": 1.1, "bonded": "C to 1 Si"}, "top": {"eV_against_the_top_on_the_structures_mesh": 0.0, "parting_C1–H2_Å": 1.67, "bonded": "C to 1 Rh and 1 Si; H to 1 Rh"}, "after": {"eV_against_the_top_on_the_structures_mesh": -0.15, "parting_C1–H2_Å": 2.33, "bonded": "C to 1 Rh and 1 Si; H to 2 Rh"}}, "at_the_top": {"bonds_to_the_slab_Å": {"C1–Si(s)": [1.87], "C1–Rh(s)": [2.37], "H2–Rh(s)": [1.68]}, "own_bonds_Å": {"C1–H3": 1.1, "C1–C4": 1.51, "C4–H5": 1.1, "C4–H6": 1.1, "C4–H7": 1.1}, "bader_charge_e": -0.67, "bader_charges_e": {"C1": -0.76, "H2": -0.02, "H3": 0.05, "C4": 0.04, "H5": 0.01, "H6": 0.02, "H7": -0.0}, "work_function_eV": {"clean": 4.84, "with_it": 4.58}, "d_band_centre_of_the_bonded_atoms_when_clean_eV": -2.06, "largest_move_of_a_slab_atom_Å": 0.25, "wavenumbers_cm-1": "761i 105 132 218 277 331 532 560 924 974 1031 1069 1226 1351 1416 1434 1597 2914 2971 2980 2990", "structure_Å": "C1 0.00 0.00 1.46; H2 -0.42 1.40 0.65; H3 -1.08 0.03 1.69; C4 0.86 0.41 2.63; H5 0.75 1.48 2.88; H6 0.56 -0.17 3.52; H7 1.93 0.22 2.45; Rh(s) 0.59 0.95 -0.63; Si(s) 0.38 -1.35 0.23"}}, "run_times": ["a search for a fragment's poses with the learned potential PET-MAD (103 atoms): 222 s on 16 vCPUs (AMD EPYC).", "a search for a step's saddles with the learned potential PET-MAD (103 atoms): 1,401 s on 16 vCPUs (AMD EPYC).", "rev-vdW-DF2 search for a saddle and its ends in our DFT code, with the learned potential PET-MAD choosing the steps, 2 runs (103 atoms): 522 to 906 s each on 16 vCPUs (AMD EPYC).", "rev-vdW-DF2 relaxation of a slab in our DFT code (96 atoms): 34 s on 16 vCPUs (AMD EPYC).", "rev-vdW-DF2 single point on a slab in our DFT code, with a search for lower electronic states, 3 runs (96 to 103 atoms): 30 to 351 s each on 16 vCPUs (AMD EPYC).", "r²SCAN+rVV10 single point on a slab in our DFT code, with a search for lower electronic states, 2 runs (96 to 103 atoms): 138 to 452 s each on 16 vCPUs (AMD EPYC, Intel Xeon).", "optB88-vdW single point on a slab in our DFT code, with a search for lower electronic states, 2 runs (96 to 103 atoms): 26 to 40 s each on 16 vCPUs (AMD EPYC).", "RPBE single point on a slab in our DFT code, with a search for lower electronic states, 2 runs (96 to 103 atoms): 19 to 33 s each on 16 vCPUs (AMD EPYC).", "searches for saddles and their ends with a learned potential, and not DFT (103 atoms): 14 s on one shared H100.", "rev-vdW-DF2 force constants of an adsorbate by finite differences in our DFT code, 2 runs (103 atoms): 611 to 1,642 s each on 16 vCPUs (AMD EPYC, Intel Xeon)."]}